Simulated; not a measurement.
{"formula": "BiCrPaO5", "space_group": "C2/c", "property": "magnetic ground state among collinear orders", "method": {"name": "r²SCAN+U (U = 1 eV on Cr)", "program": "dft", "known_error": "On oxides and halides with a U in our tests, it told rightly whether a magnet has a net moment or is an antiferromagnet in 158 of 184, missed measured ordered moments by 0.3 μB on average, and gave an order to 10 of 11 that really have none."}, "notes": ["The moments are spins alone, and a site's is that within a sphere whose radius is about 0.4 of its atom's shortest bond.", "The values with spin–orbit coupling rest on a further run, with no atom moved and the spins started along c. All the others leave it out.", "Few compounds of Pa have been made, so a missing competing phase is likelier than usual.", "The ground state's two gaps alone don't show whether spin–orbit coupling has inverted the bands.", "In our tests on oxides, the gap in r²SCAN with a U missed measured ones by 0.5 eV on average, and was about as often too wide as too narrow."], "caution": "Some of these results are doubtful; see the notes after them.", "structure": {"cell": {"a": 6.831, "b": 9.677, "c": 8.148, "beta": 108.68}, "sites": [["Bi", "4e", 0, 0.3306, 0.25], ["Cr", "4e", 0, 0.6641, 0.25], ["Pa", "4a", 0, 0, 0], ["O", "4e", 0, 0.066, 0.25], ["O", "8f", -0.0219, 0.217, 0.9402], ["O", "8f", 0.1559, 0.5072, 0.3993]], "relaxed_in": "r²SCAN+U (U = 1 eV on Cr)", "starting_structure": "a calculated one from the Alexandria database"}, "values": {"magnetic_order": "antiferromagnetic", "kind_of_order_is_decided_in_this_method": true, "net_moment_μB_per_formula_unit": 0.0, "site_moments_μB": {"Cr": [2.87, -2.87]}, "with_spin_orbit": {"sizes_of_spin_moments_μB": {"Cr": 2.85}}, "without_it_on_the_same_k_points": {"sizes_of_spin_moments_μB": {"Cr": 2.87}}, "list_of_orders": [{"order": "the ground state's order (spins opposed in all of the Cr–Cr pairs at 4.71 Å and all at 5.15 Å)", "energy_meV_per_magnetic_atom": -18.9}, {"order": "spins opposed in all of the Cr–Cr pairs at 4.71 Å and half at 5.15 Å", "energy_meV_per_magnetic_atom": -18.2}, {"order": "spins opposed in all of the Cr–Cr pairs at 4.71 Å and none at 5.15 Å", "energy_meV_per_magnetic_atom": -18.1}, {"order": "spins opposed in half of the Cr–Cr pairs at 4.71 Å and all at 5.15 Å", "energy_meV_per_magnetic_atom": -13.2}, {"order": "parallel spins", "energy_meV_per_magnetic_atom": 0}]}, "ground_state": {"method": "r²SCAN+U", "program": "dft", "energy_above_hull_meV_per_atom": 364}, "notes_on_the_results": {"notes": ["By their coarse meshes of k-points, the list's energies can be several meV off.", "Spins are opposed in all of the Cr–Cr pairs at 4.70 Å and in all at 5.17 Å. The spins form alternating (001) layers, 3.9 Å apart.", "This is the lowest state found from 16 collinear starts. The list's distances and energies, per Cr, are from rougher runs with fewer k-points, on the structure relaxed from parallel spins. With the two compared states relaxed and with the full k-points, this state lies 21 meV per Cr below parallel spins. The list leaves out further states, from −13.1 up.", "The electrons with a U may settle in several states, and this is the lowest that a search found in this cell."]}}